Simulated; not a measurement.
{"step": "Ga–H → bare Ga + H on a nearby anion", "site": "a dangling bond on Ga, backed by three N", "place": "0.6 Å into the Al₀.₂₅Ga₀.₇₅N from interface 1, the metal face, (0001), of Al₀.₂₅Ga₀.₇₅N under Si₃N₄", "stack": "Si₃N₄ on the polar faces of Al₀.₂₅Ga₀.₇₅N", "series": ["the step X–H → bare X + H on a nearby anion (X is the site's own atom), at the dangling bonds in a stack of Si₃N₄ on the polar faces of Al₀.₂₅Ga₀.₇₅N", "X–H → bare X + H on a nearby anion (X is the site's own atom), at the dangling bond that H160 leaves in a stack of Si₃N₄ on the polar faces of Al₀.₂₅Ga₀.₇₅N, and in stacks of the same bonding, by the channel's share of Al"], "model": "The clean cell has 292 atoms and is 11.5 × 11.5 Å in the plane. It repeats 12 Å of Al₀.₂₅Ga₀.₇₅N and 11 Å of amorphous Si₃N₄, with no vacuum. In the plane the Al₀.₂₅Ga₀.₇₅N has r²SCAN's lattice constant of GaN (a = 3.184 Å). About a quarter of each plane's cations are Al, at random, but its band edges are an ordered alloy's. The film is one small network of about 3.0 g/cm³, which stands in for the glass. 10% of its atoms are H, which its band edges and permittivity leave out. Interface 1 has ten Ga–N and three Al–N bonds to the film. Interface 2 has seven N–Si bonds to the film, with three threefold N atoms left unbonded to it. Both faces' bonding was chosen by counting electrons, to fill every bond and to offset the crystal's polarisation. In r²SCAN the highest filled level, which lies mostly on N in the film, is 0.5 eV over the channel's valence edge. The cell has one twofold N atom, five fourfold N atoms and one fivefold Si atom. The cell has the bonds of a model of Si₃N₄ on the polar faces of GaN. That is one of 48 networks that were annealed by switching bonds under a model of springs, with 21 H atoms on chosen sorts of site. The learned potential PET-MAD relaxed the lowest, and r²SCAN chose among eight for a low energy, a clean gap, a small field in the channel and a usual density. The cell was aged until 47 anneals and pushes with PET-MAD proposed nothing that r²SCAN put 0.01 eV lower. r²SCAN then relaxed its atoms and its period. A real interface has many local structures, and this is only one.", "method": "Plane-wave PAW DFT in our DFT code, with waves that fade out about a cutoff of 510 eV and end at 561, the one k-point (¼, ¼, ¼) and 0.01 eV of Gaussian smearing. A model of springs sketched routes for this step, with its possible partners and the sides from which they meet. A learned potential followed those, and proposed 4 routes. The meta-GGA r²SCAN took a single point at each one's top, and relaxed the ends of each, with all atoms free in a fixed lattice. It ran a climbing-image nudged elastic band of five inner images on 4 of them, and the one with about the lowest top is given, with a preference for the named bonds and for low ends. The screened hybrid HSE06 then relaxed that route's ends and band again. The values in the double range-separated hybrid HISS are single points on HSE06's structures. The values in the GGA RPBE are single points on r²SCAN's structures. The periodic images of each stage's fitted dipole are removed by this study's own model of layered dielectrics. Every functional's start, top and end were solved with a search for lower electronic states. This is one step at one site of one model, and another mechanism can be lower. The energies have no vibrations, tunnelling or temperature.", "known_errors": "Against 10 measured activation energies of H₂'s reaction with dangling bonds and of the H's loss, with zero-point terms, HSE06 was 0.35 eV off on average (16% of their size). That missed our marks, but beat predicting no change between like cases. The others' mean misses were: HISS 0.36 eV (17%), r²SCAN 0.39 eV (18%). At the Si and Ge of a channel, its barriers counted from H₂ in the gas were on average 0.33 eV too low (21%), and its energies to free an H atom 0.48 eV too high (18%). Some of the measured barriers count from H₂ dissolved in the oxide, which could move that first error by 0.1 eV (6%) either way. Those are all in Si, SiGe, SiC or SiO₂, and no other material's, passivant's or step's energy was checked. In 162 cases drawn at random, a wider search from another seed found a top over 0.1 eV lower in r²SCAN for 11, by up to 1.05 eV (65% of its barrier). In 124 cases, VASP's r²SCAN barrier on the same structures differed by 0.01 eV on average (0.9%).", "notes": ["In r²SCAN another route's end, with the products placed otherwise, lies 0.39 eV under this one's, so the barrier from there is that much higher."], "conventions": "The reaction energy is the end's less the start's. Each is this route's own local minimum, with the reactants or the products side by side, and their lowest form can lie well under it. Atoms keep their numbers in the clean stack, but for added ones and the site's own H, which follow those, and z runs across the layers. Each near atom is given in one periodic image, so a bond may cross the cell's edge. An IAO charge is an atom's charge in our DFT code's intrinsic atomic orbitals.", "bonds_in_HSE06": {"broken": ["N124–Ga137", "Ga137–H293"], "formed": ["N124–H293"]}, "barrier_eV": {"HSE06": 2.63, "HISS": 2.8, "r²SCAN": 2.54, "RPBE": 2.46}, "reverse_barrier_eV": {"HSE06": 0.94, "HISS": 0.94, "r²SCAN": 0.83, "RPBE": 1.0}, "reaction_energy_eV": {"HSE06": 1.69, "HISS": 1.87, "r²SCAN": 1.71, "RPBE": 1.46}, "agreement_of_the_functionals": {"spread_of_the_barrier": "0.34 eV, or 13% of HSE06's barrier", "all_give_the_reaction_energy_one_sign": true}, "paths": {"HSE06": {"distance_along_it_angstrom": [0.0, 0.53, 1.21, 1.75, 2.24, 2.63, 3.16], "uncorrected_energy_eV": [0.0, 0.26, 1.68, 2.63, 1.94, 1.77, 1.69], "lengths_angstrom": {"N124–Ga137": [1.98, 2.02, 2.46, 2.61, 2.76, 2.93, 2.94], "N124–H293": [2.82, 2.49, 2.02, 1.46, 1.05, 1.02, 1.01], "Ga137–H293": [1.61, 1.58, 1.5, 1.6, 1.86, 1.92, 2.02]}}, "r²SCAN": {"distance_along_it_angstrom": [0.0, 0.57, 1.17, 1.74, 2.18, 2.67, 3.12], "uncorrected_energy_eV": [0.0, 0.32, 1.6, 2.54, 1.96, 1.76, 1.71], "lengths_angstrom": {"N124–Ga137": [1.98, 2.04, 2.45, 2.62, 2.72, 2.93, 2.93], "N124–H293": [2.82, 2.46, 2.04, 1.48, 1.06, 1.02, 1.02], "Ga137–H293": [1.61, 1.57, 1.5, 1.59, 1.82, 1.91, 1.99]}}}, "hydrogen's_vibrations_in_r²SCAN": {"moving_atoms_with_all_others_held": ["H293"], "harmonic_modes_per_cm": {"start": [664, 755, 1688], "top": ["1207i", 842, 1797], "end": [746, 751, 3319]}, "zero_point_energy_to_add_eV": {"barrier": {"H": -0.029, "D": -0.021}, "reverse_barrier": {"H": -0.135, "D": -0.096}, "reaction_energy": {"H": 0.106, "D": 0.075}}}, "rates": {"about": "Estimates as (kT/h) exp(−barrier/kT), with any zero-point term above, and with no entropy or tunnelling. They are for atoms that already lie as at that end, so the supply of a reactant isn't in them. A barrier under 0.15 eV has none, nor has a path with no top between its ends, or an end that is held or that lies over a dip. The isotope ratio is from the harmonic partition functions of the modes above. An error of 0.1 eV is a factor of 18 at 125 °C, and of 6 at 400 °C.", "forward at 125 °C": {"log10_per_second": {"HSE06": -20.0, "HISS": -22.2, "r²SCAN": -18.9, "RPBE": -17.9}, "spread_in_decades": 4.3, "rate_over_that_with_D_for_every_moving_H": 1.5}, "forward at 400 °C": {"log10_per_second": {"HSE06": -6.3, "HISS": -7.6, "r²SCAN": -5.7, "RPBE": -5.1}, "spread_in_decades": 2.5, "rate_over_that_with_D_for_every_moving_H": 1.4}, "reverse at 125 °C": {"log10_per_second": {"HSE06": 2.7, "HISS": 2.7, "r²SCAN": 4.1, "RPBE": 2.0}, "spread_in_decades": 2.1, "rate_over_that_with_D_for_every_moving_H": 3.5}, "reverse at 400 °C": {"log10_per_second": {"HSE06": 7.1, "HISS": 7.1, "r²SCAN": 7.9, "RPBE": 6.7}, "spread_in_decades": 1.2, "rate_over_that_with_D_for_every_moving_H": 2.3}}, "electrons_in_HSE06": {"gap of Al₀.₂₅Ga₀.₇₅N, eV": 3.72, "start": {"iao_charges": {"H293": -0.17, "Ga137": 0.7, "N124": -0.91}}, "top": {"iao_charges": {"H293": 0.1, "Ga137": 0.45, "N124": -0.93}, "localised orbitals over the valence edge of Al₀.₂₅Ga₀.₇₅N": [{"eV": 1.49, "spin": "both", "filling": 1.0, "largest_shares": {"N124": 0.26, "Ga137": 0.21, "H293": 0.18, "N121": 0.05}}]}, "end": {"iao_charges": {"H293": 0.26, "Ga137": 0.3, "N124": -0.85}, "localised orbitals over the valence edge of Al₀.₂₅Ga₀.₇₅N": [{"eV": 1.16, "spin": "both", "filling": 1.0, "largest_shares": {"Ga137": 0.38, "N132": 0.1, "N121": 0.1}}]}}, "ends_in_HSE06": {"start": [{"atom": "H293", "bonds_angstrom": {"Ga137": 1.609}}, {"atom": "Ga137", "bonds_angstrom": {"H293": 1.609, "N121": 1.96, "N124": 1.977, "N132": 1.984}, "bond_angles_degrees": [103.2, 105.8, 108.8, 108.9, 112.3, 117.9]}, {"atom": "N124", "bonds_angstrom": {"Al109": 1.9, "Ga140": 1.931, "Ga137": 1.977, "Ga138": 1.991}, "bond_angles_degrees": [107.5, 108.1, 108.3, 109.1, 110.5, 113.1]}], "end": [{"atom": "H293", "bonds_angstrom": {"N124": 1.015}}, {"atom": "Ga137", "bonds_angstrom": {"N132": 2.139, "N121": 2.169}, "bond_angles_degrees": [93.8]}, {"atom": "N124", "bonds_angstrom": {"H293": 1.015, "Al109": 1.91, "Ga140": 1.94, "Ga138": 1.991}, "bond_angles_degrees": [97.7, 100.7, 110.4, 112.9, 113.3, 119.4]}]}, "near_atoms_in_HSE06_angstrom": {"start": {"H293": [-0.08, -1.0, 1.08], "N124": [0.11, 0.64, -1.21], "Ga137": [-0.32, -1.16, -0.5], "Ga140": [1.88, 1.1, -0.58], "Ga138": [-1.19, 1.93, -0.43], "N157": [1.78, 1.02, 1.52], "N121": [-2.1, -1.67, -1.12], "Si201": [1.82, -0.77, 2.25], "N132": [0.92, -2.55, -1.2], "Al109": [0.11, 0.63, -3.11], "N272": [2.3, -2.1, 1.22], "Ga139": [2.67, -1.96, -0.61], "N122": [-2.97, 1.37, -1.08], "N281": [-0.42, 0.62, 3.5], "N92": [-0.37, -1.12, -3.68], "N128": [2.34, 2.88, -1.26], "N241": [0.87, -1.65, 3.56], "N125": [-0.83, 3.72, -1.17], "Al106": [-2.07, -1.67, -3.04], "N291": [-2.26, -1.32, 3.17], "Si203": [-0.77, -0.94, 3.94], "N95": [1.84, 1.16, -3.72], "Ga142": [-2.41, -3.48, -0.34], "N93": [-1.18, 1.88, -3.73], "H154": [0.91, -3.97, 1.74], "N240": [-1.78, -3.76, 1.61], "Al144": [0.58, -4.33, -0.61]}, "top, those over 0.1 Å from the start": {"H293": [0.0, 0.0, 0.0], "N124": [0.16, 0.84, -1.19], "Ga137": [-0.41, -1.53, -0.24]}, "end, those over 0.1 Å from the start": {"H293": [-0.22, -0.05, -1.07], "N124": [0.14, 0.87, -1.3], "Ga137": [-0.36, -1.59, 0.23], "Al109": [0.12, 0.69, -3.2]}}, "other_routes_in_r²SCAN": ["Its top lies 0.42 eV under the given one's, and in it Si201–N278 also breaks.", "Its top lies 0.02 eV over the given one's.", "Its top lies 0.08 eV over the given one's."], "run_times": ["r²SCAN relaxation in our DFT code (292 atoms): 58 s on 16 vCPUs (AMD EPYC).", "r²SCAN single point with a search for lower states in our DFT code, 4 runs (292 atoms): 137 to 307 s each on 16 vCPUs (AMD EPYC, Intel Xeon).", "sketches of the reaction's routes from a model of springs: 3 s on 2 vCPUs (Intel Xeon).", "searches for saddles and their ends with a learned potential, and not DFT (292 atoms): 25 s on one shared H100.", "r²SCAN single point in our DFT code, 4 runs (292 atoms): 53 to 239 s each on 16 vCPUs (AMD EPYC, Intel Xeon).", "r²SCAN relaxation of a reaction's end in our DFT code, 8 runs (292 atoms): 78 to 266 s each on 16 vCPUs (AMD EPYC, AMD EPYC 9755, Intel Xeon).", "r²SCAN elastic band in our DFT code, 4 runs (292 atoms): 961 to 1,227 s each on 16 vCPUs (AMD EPYC, Intel Xeon).", "HSE06 relaxation in our DFT code (292 atoms): 342 s on 16 vCPUs (AMD EPYC).", "HSE06 single point with a search for lower states in our DFT code (292 atoms): 37 s on one H200.", "HSE06 relaxation of a reaction's end in our DFT code, 2 runs (292 atoms): 479 to 751 s each on 16 vCPUs (AMD EPYC 9755, Intel Xeon).", "HSE06 elastic band in our DFT code (292 atoms): 3,334 s on 32 vCPUs (AMD EPYC 9755).", "HSE06 single point with a search for lower states in our DFT code, 3 runs (292 atoms): 698 to 811 s each on 32 vCPUs (AMD EPYC, Intel Xeon).", "HISS single point with a search for lower states in our DFT code, 3 runs (292 atoms): 661 to 1,307 s each on 32 vCPUs (AMD EPYC, Intel Xeon).", "HISS single point with a search for lower states in our DFT code (292 atoms): 59 s on one H200.", "RPBE single point with a search for lower states in our DFT code, 4 runs (292 atoms): 109 to 176 s each on 16 vCPUs (AMD EPYC, Intel Xeon, Intel Xeon 6975P-C).", "r²SCAN displacements of hydrogen in our DFT code, 3 runs (292 atoms): 197 to 648 s each on 16 vCPUs (Intel Xeon)."]}